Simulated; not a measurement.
{"formula": "ZnTe", "space_group": "Cmcm", "property": "orbital make-up of the electronic states", "method": {"name": "r²SCAN+rVV10, with Löwdin's projections of the states", "program": "our DFT code", "known_error": "In our tests on 61 crystals, our DFT code and VASP agreed within 0.05 eV on a centre and 1 point on a share nine times in ten, but another choice of orbitals often changes a share by 10 to 60% of itself, and typically moves a centre by 0.1 eV, or by 0.3 for an early metal's d and 0.7 for a metal's p."}, "notes": ["Our DFT code projects the states on free atoms' orbitals, made orthogonal by Löwdin's method, and our own script averages over energy, so counts and shares are approximate.", "A shell's centre is the mean energy of the middle 80% of its filled states, over all its element's atoms, and its marks are the means around their 10% and 90% points. Its count includes its share of the bonds, so a formally empty shell has one too.", "In our tests against measurement (in arXiv:1505.05245 and arXiv:2007.11150), r²SCAN put the d states of Zn and Cd 1.6 to 3.2 eV too high.", "Energies are from the Fermi level, and states are counted down to −17 eV. A shell may have gaps between its marks, so its centre is a mean and needn't be a level. Weight in a distant band can pull a mark far out, and the centre too.", "Densities of states are of both spins, and are converged to about 5%, except beside narrow peaks and in dips. Those at the Fermi level are averaged over about 0.1 eV, so beside a steep edge they take in its tail.", "The rest of the states lies in shells that aren't named, such as most elements' outer s, or in no orbital, as between the atoms. Most metals' empty p shells aren't projected on, so their neighbours' counts and shares take in part of that weight.", "These states are calculated without spin–orbit coupling, which would split Te 5p."], "caution": "The crystal's structure or ground state is in some doubt; see the notes after the results.", "values": {"filled_shells": {"Zn 3d": {"electrons_per_atom": 10.0, "centre_eV": -7.42, "lower_mark_eV": -7.6, "upper_mark_eV": -7.2}, "Te 5s": {"electrons_per_atom": 1.9, "centre_eV": -11.45, "lower_mark_eV": -12.3, "upper_mark_eV": -7.4}, "Te 5p": {"electrons_per_atom": 4.9, "centre_eV": -2.9, "lower_mark_eV": -5.9, "upper_mark_eV": -0.9}}, "states_at_the_fermi_level_per_eV_per_atom": 0.26, "mean_states_per_eV_per_atom_in_ranges_from_the_fermi_level": {"−1.5 to 0 eV": 0.43, "−0.3 to 0 eV": 0.27, "0 to 0.3 eV": 0.22, "0 to 1.5 eV": 0.18}, "shares_at_the_fermi_level_percent": {"Te 5p": 77, "Zn 3d": 2, "Te 5s": 1, "the rest": 20}, "states_at_the_fermi_level_per_eV_per_atom_of_its_element": {"Zn 3d": 0.012, "Te 5s": 0.004, "Te 5p": 0.4}}, "structure": {"cell": {"a": 5.451, "b": 6.572, "c": 5.425}, "sites": [["Zn", "4c", 0, 0.1385, 0.25], ["Te", "4c", 0, 0.7305, 0.25]], "relaxed_in": "r²SCAN+rVV10", "starting_structure": "a calculated one from the Materials Project"}, "ground_state": {"method": "r²SCAN+rVV10", "program": "our DFT code", "energy_above_hull_meV_per_atom": 271, "magnetic_order": "none"}, "notes_on_the_results": {"notes": ["Within 1.5 eV of the Fermi level the density of states, per eV and atom and averaged over about 0.1 eV, is highest (0.64) at the lower end of that range. Within 1.5 eV of the Fermi level it is lowest (0.13) at +0.40 eV.", "The remaining notes are on the crystal's structure and ground state.", "Started from a learned potential's guess instead, DFT relaxes the crystal into another form, with space group P6_3/mmc and 29.08 Å³ per atom, which is 43 meV per atom lower.", "The crystal lies 271 meV per atom above another structure of this formula, a measured one (COD 1540181) in space group F-43m."]}, "run_times": {"this_property": ["Our DFT code, r²SCAN+rVV10 single point with density of states (4 atoms, 567 k-points, 3,072-point k-mesh for the density of states): 9 s on 16 vCPUs (AMD EPYC)."]}}